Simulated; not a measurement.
{"formula": "Ba(O2)F3", "space_group": "P-1", "property": "electronic permittivity and Born charges", "method": {"name": "HSE06 perturbation theory, with the ions held, on the structure from r²SCAN+rVV10, in its magnetic order", "program": "dft", "known_error": "In our tests of HSE06 on 15 magnetic insulators, beside four in which it gave no value or didn't finish, the electronic permittivity was typically 6% from the measured one, and no crystal's mean error was much over 10%, except in two compounds of Eu, whose values were 20 and 51% too high, but no tested crystal was made of layers or chains."}, "notes": ["The indices and the reflectance, at normal incidence, hold well below the gap and above the vibrations, and the polarisability is by Clausius and Mossotti's relation. A single permittivity is a mean over directions, and the single index and the reflectance follow from the mean electronic permittivity. The principal indices are listed lowest first, and the birefringence is their spread.", "Tensors have x along a and y in the plane of a and b, and a Born tensor is that of the atom at its site's listed position, with a row for each direction of the field. An element's sites are numbered in the structure's order.", "The structure's stability wasn't tested in HSE06.", "The remaining notes are on the crystal's structure and ground state.", "Where the moments lie on non-metals, the gap in r²SCAN+rVV10 can be far narrower than a hybrid functional's.", "r²SCAN+rVV10 can choose the wrong magnetic order, or give one to a crystal that really has none."], "caution": "Some of these results are doubtful; see the notes after them.", "structure": {"cell": {"a": 4.084, "b": 6.411, "c": 7.7, "alpha": 89.3, "beta": 97.71, "gamma": 90.39}, "sites": [["Ba", "2i", 0.2233, 0.2492, 0.3898], ["O", "2i", 0.1256, 0.2523, 0.9365], ["O", "2i", 0.287, 0.302, 0.8294], ["F", "2i", 0.2298, 0.6477, 0.4196], ["F", "2i", 0.2982, 0.0037, 0.6754], ["F", "2i", 0.3312, 0.5888, 0.828]], "relaxed_in": "r²SCAN+rVV10", "starting_structure": "a calculated one from the Alexandria database"}, "values": {"electronic_permittivity": 2.64, "refractive_index": 1.62, "principal_refractive_indices": [1.428, 1.52, 1.889], "birefringence": 0.461, "reflectance_below_the_gap": 0.057, "electronic_polarisability_Å3_per_formula_unit": 8.42, "electronic_permittivity_tensor": [[2.16, 0.12, -0.13], [0.12, 3.55, 0.11], [-0.13, 0.11, 2.21]], "born_charges_e": [{"site": "Ba", "mean": 2.66, "tensor": [[2.87, 0.01, -0.15], [0, 2.94, -0.29], [0, 0.03, 2.17]]}, {"site": "O1", "mean": -0.34, "tensor": [[-0.17, -0.13, 0.39], [-0.94, -0.42, 0.97], [0.52, 0.18, -0.44]]}, {"site": "O2", "mean": 1.27, "tensor": [[0.63, 0.18, -0.36], [0.95, 2.11, -0.29], [-0.47, 0.17, 1.07]]}, {"site": "F1", "mean": -1.21, "tensor": [[-1.42, 0.06, 0.01], [-0.01, -1.22, -0.17], [-0.05, -0.21, -0.98]]}, {"site": "F2", "mean": -1.61, "tensor": [[-1.2, 0.01, 0.07], [0.06, -2.46, -0.37], [0.01, -0.2, -1.16]]}, {"site": "F3", "mean": -0.77, "tensor": [[-0.7, -0.11, 0.02], [-0.05, -0.96, 0.16], [-0.01, 0.03, -0.65]]}]}, "ground_state": {"method": "r²SCAN+rVV10", "program": "dft", "energy_above_hull_meV_per_atom": 60, "magnetic_order": "antiferromagnetic"}, "notes_on_the_results": {"notes": ["Light that passes straight through the layers has indices of 1.464 and 1.885, which differ by 0.422.", "Where the gap without exact exchange is narrow or closed, as it is here, HSE06's electronic permittivity can be far off."]}, "run_times": {"this_property": ["HSE06 single point (24 atoms, 24 k-points, spin-polarised): 51 s on 16 vCPUs (AMD EPYC).", "HSE06 DFPT permittivity and Born charges with their ground state (24 atoms, 24 k-points, further k-points of its own for the field's response, spin-polarised): 9.0 min on 32 vCPUs (Intel Xeon).", "Together these used 5.0 vCPU-hours."]}}